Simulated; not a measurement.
{"formula": "Na2B4O7", "space_group": "P-1", "property": "relaxed structure and ground state", "method": {"name": "r²SCAN", "program": "VASP 6.6.1", "in_general": "The crystal is relaxed with density functional theory in VASP, a plane-wave PAW code, using r²SCAN, a meta-GGA functional, with spin. DFT starts from a learned potential's guess (PET-MAD or PET-OMat) where that lies near the starting structure, and from the starting structure too where the guess goes far. A few collinear magnetic orders are tried wherever a moment survives, and the relaxation keeps the starting symmetry unless such an order lowers it. All this is at 0 K, for perfectly ordered crystals, without zero-point energy, spin–orbit coupling, a Hubbard U or long-range dispersion forces. VASP gives the energies, forces and stresses, and our own optimiser moves the atoms and the cell, with the stress corrected for the finite cutoff."}, "structure": {"cell": {"a": 6.506, "b": 8.61, "c": 10.428, "alpha": 93.07, "beta": 94.88, "gamma": 90.52}, "sites": [["Na", "2i", 0.0305, 0.0402, 0.2694], ["Na", "2i", 0.0537, 0.5815, 0.6428], ["Na", "2i", 0.327, 0.1598, 0.4821], ["Na", "2i", 0.3907, 0.3729, 0.8868], ["B", "2i", 0.112, 0.3207, 0.0778], ["B", "2i", 0.1536, 0.7411, 0.0911], ["B", "2i", 0.1704, 0.779, 0.4754], ["B", "2i", 0.2481, 0.74, 0.8676], ["B", "2i", 0.3438, 0.5557, 0.3684], ["B", "2i", 0.3822, 0.8148, 0.2996], ["B", "2i", 0.4316, 0.3229, 0.2312], ["B", "2i", 0.4473, 0.9481, 0.7799], ["O", "2i", 0.024, 0.8209, 0.5472], ["O", "2i", 0.0236, 0.7087, 0.8349], ["O", "2i", 0.0516, 0.302, 0.9464], ["O", "2i", 0.1897, 0.8058, 0.2122], ["O", "2i", 0.1939, 0.6136, 0.4452], ["O", "2i", 0.2826, 0.9037, 0.8419], ["O", "2i", 0.3003, 0.7192, 0.0074], ["O", "2i", 0.309, 0.366, 0.1112], ["O", "2i", 0.3148, 0.8758, 0.4251], ["O", "2i", 0.3516, 0.3997, 0.3478], ["O", "2i", 0.3569, 0.6362, 0.7845], ["O", "2i", 0.4016, 0.154, 0.2512], ["O", "2i", 0.4509, 0.098, 0.7436], ["O", "2i", 0.4657, 0.6567, 0.3128]], "relaxed_in": "r²SCAN", "starting_structure": "a measured one from the Crystallography Open Database", "before_relaxation": {"space_group": "P-1", "cell": {"a": 6.549, "b": 8.626, "c": 10.491, "alpha": 93.25, "beta": 94.87, "gamma": 90.84}, "sites": [["Na", "2i", 0.0229, 0.0362, 0.2725], ["Na", "2i", 0.0608, 0.5781, 0.6437], ["Na", "2i", 0.3247, 0.1606, 0.4823], ["Na", "2i", 0.3898, 0.367, 0.8875], ["B", "2i", 0.1079, 0.3192, 0.0778], ["B", "2i", 0.1555, 0.7444, 0.0909], ["B", "2i", 0.1715, 0.7778, 0.4741], ["B", "2i", 0.2507, 0.7399, 0.8685], ["B", "2i", 0.3445, 0.556, 0.3666], ["B", "2i", 0.3817, 0.8155, 0.2994], ["B", "2i", 0.4291, 0.3227, 0.2288], ["B", "2i", 0.4489, 0.9466, 0.7797], ["O", "2i", 0.0253, 0.8189, 0.5449], ["O", "2i", 0.0281, 0.7053, 0.8351], ["O", "2i", 0.049, 0.2966, 0.9473], ["O", "2i", 0.1913, 0.8067, 0.2124], ["O", "2i", 0.1965, 0.6127, 0.4443], ["O", "2i", 0.284, 0.9026, 0.8408], ["O", "2i", 0.3016, 0.7226, 0.008], ["O", "2i", 0.3049, 0.3636, 0.1101], ["O", "2i", 0.3144, 0.8756, 0.4243], ["O", "2i", 0.3513, 0.4007, 0.345], ["O", "2i", 0.3607, 0.6348, 0.7879], ["O", "2i", 0.4005, 0.1544, 0.2497], ["O", "2i", 0.4516, 0.096, 0.7425], ["O", "2i", 0.4653, 0.6584, 0.3116]]}}, "values": {"volume_Å3_per_atom": 11.18, "density_g_per_cm3": 2.3, "formation_energy_eV_per_atom": -2.524, "cohesive_energy_eV_per_atom": 6.1, "band_gap_eV": 5.27, "least_direct_gap_eV": 5.32, "magnetic_order": "none"}, "measured": ["Measured at 298 K: a = 6.549 Å, b = 8.626 Å, c = 10.491 Å, α = 93.25°, β = 94.87° and γ = 90.84° (Nishiyasu and Kyono, Journal of Mineralogical and Petrological Sciences, 2023; COD 1570775). The relaxed volume is 1.4% smaller. In the measured cell, the relaxed fractional coordinates put every atom within 0.08 Å of its measured place."], "notes_on_the_results": {"notes": ["Relaxed Na₂B₄O₇: space group P-1, 52 atoms in the primitive cell, 11.18 Å³ per atom, 2.30 g/cm³", "Neighbours: Na1 has 6 O at 2.26 to 2.80 Å [1 more O at 3.33 Å]. Na2 has 6 O at 2.26 to 2.65 Å. Na3 and Na4 have 7 O at 2.29 to 2.96 Å [more O from 3.25 Å]. B1, B2, B3, B5 and B8 have 3 O at 1.30 to 1.45 Å. B4, B6 and B7 have 4 O at 1.43 to 1.49 Å. O1 has 1 B at 1.30 Å and 3 Na (1 at 2.26, 1 at 2.29 and 1 at 2.34 Å). O2, O5, O11 and O12 have 2 B at 1.35 to 1.49 Å (117 to 124° apart) and 2 Na at 2.26 to 2.62 Å. O3, O4, O6 and O7 have 2 B at 1.35 to 1.49 Å (118 to 130° apart) and 1 Na at 2.33 to 2.42 Å. O8 and O14 have 2 B at 1.35 to 1.49 Å (115 to 124° apart) and 2 Na (1 at 2.36 to 2.45 and 1 at 2.83 to 2.96 Å). O9 has 2 B at 1.40 and 1.49 Å (113° apart) and 3 Na (1 at 2.47, 1 at 2.48 and 1 at 2.80 Å). O10 and O13 have 2 B at 1.35 to 1.49 Å (123 to 129° apart) and 2 Na at 2.57 to 2.86 Å. The shortest Na–B distance is 2.65 Å and Na–Na 2.95 Å.", "Formation energy: −2.524 eV per atom, from bcc Na (space group Im-3m), α-rhombohedral B (space group R-3m) and O₂ molecules.", "Cohesive energy: 6.10 eV per atom, from free atoms. The elements' own are Na 1.08, B 6.16, O 2.81.", "Magnetism: no moments survive from a start with parallel spins.", "Band gap (r²SCAN): 5.27 eV, indirect, from the zone-boundary point k = (0, 0.5, −0.5) to Γ. The least direct gap is 5.32 eV, at Γ. Here k is in the reciprocal axes of the conventional cell."]}, "run_times": {"this_calculation": ["The learned potential PET-MAD, first guess at the structure, which DFT may not use (52 atoms): 20 s on 4 vCPUs (Intel Xeon).", "VASP, r²SCAN single point, 2 runs (52 atoms): 8.0 min (12 k-points, spin-polarised, light settings) and 13 min (40 k-points) on 16 vCPUs (Intel Xeon).", "The learned potential PET-OMat, finite-difference Hessian to precondition DFT's relaxation (52 atoms): 40 s on 4 vCPUs (AMD EPYC).", "VASP, r²SCAN relaxation (52 atoms, 12 k-points, 3 steps): 12 min on 16 vCPUs (Intel Xeon).", "VASP, r²SCAN single point with band energies (52 atoms, 18 k-points, bands at 109 k-points): 38 min on 16 vCPUs (Intel Xeon).", "Together these used 19 vCPU-hours."]}}